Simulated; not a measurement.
{"title": "Diffusion of Be through ordered Ti₂CN, by Ti vacancies", "series": ["Be in conducting nitrides, on a metal's site", "Guests in ordered Ti₂CN, on the Ti site"], "method": "Plane-wave PAW DFT in our DFT code, in a neutral periodic cell of the ideal crystal, of fixed size, at 0 K, with no zero-point energy or spin–orbit coupling. The learned potential PET-OMat-S 1.0 proposed starting structures, and gives none of the values. r²SCAN relaxed them with quicker settings: a 2×2×2 k-mesh, a smearing of 0.2 eV, coarser grids, larger cores for a host's late metals, and plane waves that fade out around 390 eV. r²SCAN's energies are single points at those structures, on a 6×6×6 mesh (interpolated from a coarser one) with that cutoff at 510 eV and a search for lower electronic and magnetic states, and are extrapolated from a smearing of 0.1 eV to none. PBEsol, RPBE and optB86b-vdW gave single points on the coarse mesh, with spin only where r²SCAN has moments and with those structures stretched to each one's own lattice, and take r²SCAN's correction for the mesh.", "search": "The potential found 22 forms and tried 103 paths between them. r²SCAN then made 17 relaxations, screened the saddles that could matter by single points, and made 9 climbing-image elastic bands, from bent starts. No saddle's vibrations were calculated. The search allows one vacancy, within 5.4 Å of the guest, and at most one host atom on a wrong site, so it leaves out clusters of vacancies. This is diffusion through the perfect lattice, while in a real film grain boundaries are often much faster.", "definitions": "The migration barrier is the highest saddle of the lowest path found on which the guest can travel without end, over the defect's lowest form. The pair has to travel as a whole, so the vacancy must also get round the guest, or leave it and come back. A binding energy is positive where the two attract. The activation energies are the highest saddle over the lone guest on its site, with and without the cost of making the vacancy, and hold at low temperature while few guests are paired. But where a vacancy costs less than the binding energy, most guests on these sites are paired in equilibrium, so the one with equilibrium vacancies counts from the pair, and equals the migration barrier. Clusters aren't allowed for. A guest that prefers another sort of site has to pay that difference too. A removed host atom joins its own pure element (hexagonal close-packed Ti; diamond; N₂ gas), so energies for different sites aren't for one equilibrium. A relaxation volume is by how much the defect would swell the crystal at a fixed shape (which the bulk modulus also assumes), and directions are on the conventional cell's three axes.", "known_errors": "Against measurements, the main method's activation energies with equilibrium vacancies, taken at a pure element's chemical potential or midway between the two and not at these records' narrower limits, were 51% off on average (2.25 eV, and at worst 101% too high, for Mo in MoSi₂) for 10 cases in TiC, ZrC, NbC, NiAl, MoSi₂, TiSi₂, CoSi₂ and TiN, and 9 were too high. That misses our mark for the values. The other functionals erred alike. The cell's size and the search's limits explain a part. The rest, which wasn't tested, is probably that real samples are off stoichiometry, and diffuse by clusters of defects or along boundaries. So diffusion in a real film may be many decades faster. The barrier wasn't checked apart from the other terms. In tests, a final mesh 1.6 times as dense moved 9 barriers by 0.01 eV on average (0.4% of their size, and 0.03 eV at most), and 21 vacancies' formation energies by 0.03 eV on average (1.4% of their size, and 0.13 eV at most). Cells of twice the size moved 14 barriers by 0.09 eV on average (3.0% of their size, and 0.39 eV at most), and 12 vacancies' formation energies by 0.07 eV on average (2.3% of their size, and 0.29 eV at most). VASP in our DFT code's place moved 7 barriers by 0.01 eV on average (0.3% of their size, and 0.02 eV at most), and 4 vacancies' formation energies by 0.01 eV on average (0.3% of their size, and 0.02 eV at most). The search can miss a lower path or form. Of 53 routes that a test searched again, twice as hard and with other potentials, 4 ended with a saddle or a resting form over 0.1 eV lower, and 2 with one that much higher, by up to 23% of the barrier. Binding energies are less sure in proportion. The denser mesh moved 7 of them by 0.03 eV on average (9% of their size, and 0.06 eV at most), and the larger cells moved 10 by 0.04 eV (10%, and 0.14 eV at most).", "host": {"name": "ordered Ti₂CN", "structure": "rock salt with C and N in the γ-LiFeO₂ order, as a model of the random alloy", "space_group": "I4_1/amd (141)", "r²SCAN lattice constants, Å": [4.272, 4.272, 8.582], "r²SCAN bulk modulus, GPa": 280, "supercell": "128 sites, at least 12.08 Å from their images", "formation energy, eV per atom": {"r²SCAN": -1.54, "PBEsol": -1.47, "RPBE": -1.24, "optB86b-vdW": -1.49}, "r²SCAN mean Bader charges, e": {"Ti": 1.83, "C": -1.9, "N": -1.76}}, "values": {"migration barrier, eV": {"r²SCAN": 3.47, "PBEsol": 3.57, "RPBE": 3.19, "optB86b-vdW": 3.48}, "vacancy's formation energy, eV": {"against pure Ti": {"r²SCAN": 5.65, "PBEsol": 6.03, "RPBE": 5.2, "optB86b-vdW": 5.8}}, "activation energy with equilibrium vacancies, eV": {"against pure Ti": {"r²SCAN": 9.05, "PBEsol": 9.61, "RPBE": 8.35, "optB86b-vdW": 9.25}}, "binding energy of the lowest pair, eV": {"r²SCAN": 0.07, "PBEsol": -0.01, "RPBE": 0.04, "optB86b-vdW": 0.03}, "activation energy at a fixed concentration of vacancies, eV": {"r²SCAN": 3.4, "PBEsol": 3.58, "RPBE": 3.15, "optB86b-vdW": 3.46}, "r²SCAN binding energy of a pair 5.24 Å apart, partly with the quicker settings, eV": -0.1, "the path's highest hop that moves the guest": {"in which": "an atom of Ti moves 2.92 Å", "its top over the lowest pair, eV": {"r²SCAN": 3.47, "PBEsol": 3.57, "RPBE": 3.19, "optB86b-vdW": 3.48}}, "directions": "That barrier is for travel in all three dimensions.", "agreement": "r²SCAN, PBEsol, RPBE and optB86b-vdW put the migration barrier from 3.19 to 3.57 eV, a spread of 11% of r²SCAN's value."}, "rates": {"about": "Each is log₁₀ of a rate in s⁻¹, as ν exp(−E/kT) with that functional's energy. ν is 6.3 THz, the frequency in a sine-shaped well of the limiting hop's r²SCAN height, length and mass. That leaves out the entropy and the number of equivalent hops, which can add two or more decades, and an error of 0.1 eV is 0.75 decades at 400 °C.", "one pair's passages over the highest saddle": {"100 °C": {"r²SCAN": -34.1, "PBEsol": -35.4, "RPBE": -30.2, "optB86b-vdW": -34.2}, "400 °C": {"r²SCAN": -13.2, "PBEsol": -13.9, "RPBE": -11.1, "optB86b-vdW": -13.3}, "800 °C": {"r²SCAN": -3.5, "PBEsol": -4.0, "RPBE": -2.2, "optB86b-vdW": -3.6}}}, "the lowest form, in r²SCAN": {"form": "The guest lies off the sites, 0.74 Å from the nearest. Empty sites: Ti (0.7 Å from the guest), Ti (2.3 Å from the guest).", "guest's nearest atoms' distances, Å": {"N": [1.69], "C": [1.78]}, "guest's Bader charge, e": 1.71, "guest's Bader volume, Å³": 1.9, "guest's moment, μB": 0.0, "relaxation volume, Å³": -3.3, "atoms around the guest (x y z from it, Å)": "N -1.59 -0.01 -0.57; C 0.60 -0.01 1.68; C 0.55 2.07 -0.49; C 0.55 -2.09 -0.49; Ti -1.56 2.08 -0.48; Ti -1.56 -2.09 -0.48; Ti 0.52 2.07 1.60; Ti 0.52 -2.08 1.60; N 0.57 -0.01 -2.73; N 2.80 -0.01 -0.50; Ti -1.53 -0.01 -2.67; Ti 2.71 -0.01 1.62; N -1.57 2.24 1.64; N -1.57 -2.25 1.64; Ti 0.56 2.08 -2.60; Ti 0.56 -2.09 -2.60; Ti 2.68 2.06 -0.51; Ti 2.68 -2.08 -0.51"}, "the highest saddle, in r²SCAN": {"on a hop in which": "an atom of Ti moves 2.92 Å", "that atom's nearest atoms' distances, Å": {"N": [1.83, 2.35], "C": [1.95, 2.01]}, "guest's nearest atoms' distances, Å": {"N": [1.7], "C": [1.86, 1.92]}, "guest's Bader charge, e": 1.69, "guest's Bader volume, Å³": 1.8, "guest's moment, μB": 0.0, "relaxation volume, Å³": 1.9, "atoms around the guest (x y z from it, Å)": "N 1.66 -0.22 -0.32; C -0.46 -0.21 1.79; C -0.47 1.84 -0.33; C -0.46 -2.32 -0.41; Ti 1.67 -0.25 1.86; N -0.47 -0.34 -2.47; Ti 1.66 1.93 -0.38; Ti -0.48 1.89 1.77; Ti -2.08 -1.36 -1.10; N -2.84 0.00 -0.14; Ti 1.66 -2.38 -0.37; Ti -0.55 -2.32 1.70; Ti 1.63 -0.26 -2.51; Ti -0.55 1.74 -2.43; N 1.67 1.91 1.81; Ti -2.64 -0.24 1.84; Ti -2.63 1.92 -0.37; N 1.64 -2.37 1.79"}, "path": {"about": "Energies here are r²SCAN's with the quicker settings, over form A, which is the lowest with the final ones. These hops can be repeated without end, and each round advances the guest by 2.15 Å along [0 0 1] on average.", "forms": {"A": {"energy, eV": 0.0, "form": "The guest lies off the sites, 0.74 Å from the nearest. Empty sites: Ti (0.7 Å from the guest), Ti (2.3 Å from the guest)."}, "B": {"energy, eV": 0.15, "form": "The guest lies off the sites, 0.77 Å from the nearest. Empty sites: Ti (0.8 Å from the guest), Ti (2.3 Å from the guest)."}, "C": {"energy, eV": 0.21, "form": "The guest lies off the sites, 0.84 Å from the nearest. Empty sites: Ti (0.8 Å from the guest), Ti (2.2 Å from the guest)."}}, "hops": [{"from": "A", "to": "B", "in which": "an atom of Ti moves 2.95 Å", "top, eV": 3.07}, {"from": "B", "to": "C", "in which": "an atom of Ti moves 2.92 Å", "top, eV": 3.48}, {"from": "C", "to": "C", "in which": "the guest moves 1.38 Å", "top, eV": 0.4}, {"from": "C", "to": "B", "in which": "an atom of Ti moves 2.92 Å", "top, eV": 3.48}, {"from": "B", "to": "B", "in which": "the guest moves 1.64 Å", "top, eV": 0.45}, {"from": "B", "to": "A", "in which": "an atom of Ti moves 2.95 Å", "top, eV": 3.07}]}, "run_times": ["r²SCAN relaxation of the perfect supercell, in our DFT code (128 atoms): 63 s on 16 vCPUs (AMD EPYC).", "r²SCAN single points at the full cutoff, on the fine mesh with a search for lower electronic states, and on the coarse mesh, in our DFT code, 2 runs (127 to 128 atoms): 909 to 1,407 s each on 16 vCPUs (AMD EPYC).", "single points in PBEsol, RPBE, optB86b-vdW, in our DFT code, 2 runs (127 to 128 atoms): 143 to 156 s each on 8 vCPUs (AMD EPYC).", "relaxations of a reference crystal or molecule in each functional, in our DFT code, 10 runs (2 to 8 atoms): 5 to 119 s each on 8 vCPUs (AMD EPYC).", "a search for forms and paths with the learned potential PET-OMat-S 1.0, which only proposes structures (127 atoms): 699 s on 8 vCPUs (AMD EPYC).", "a stretch of the search for the lowest path, which is many r²SCAN relaxations and elastic bands, in our DFT code (127 atoms): 215 s on one H100.", "r²SCAN single points at the full cutoff, on the fine mesh with a search for lower electronic states, and on the coarse mesh, in our DFT code, 4 runs (127 to 128 atoms): 40 to 49 s each on one H100.", "single points in PBEsol, RPBE, optB86b-vdW, in our DFT code, 2 runs (127 to 128 atoms): 15 to 27 s each on one H100.", "a search for single sites' forms with the learned potential PET-OMat-S 1.0, which only proposes structures, 2 runs (127 to 128 atoms): 117 to 212 s each on 4 vCPUs (AMD EPYC, Intel Xeon).", "r²SCAN relaxations of one site, in our DFT code, 2 runs (127 to 128 atoms): 116 to 420 s each on 8 vCPUs (AMD EPYC, AMD EPYC 9755)."]}